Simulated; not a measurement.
{"formula": "LaY", "space_group": "Pmmn", "property": "electric field gradients and quadrupole couplings", "method": {"name": "r²SCAN", "program": "dft", "known_error": "These runs use the DFT code's usual PAW data, as the ground state did."}, "notes": ["The gradients are for atoms at rest. Vzz is the tensor's principal value of largest size. A coupling is the size of eQVzz/h, for the isotope's tabulated quadrupole moment Q (Stone, IAEA, INDC(NDS)-0833, 2021).", "The gradients are those of the magnetic state, whose order, uneven filling of the orbitals or slight distortion can give a site a gradient or an asymmetry that the structure's symmetry forbids. Where it makes a site's atoms differ, the largest is given. An NQR line leaves out the hyperfine field of that order, which would split it."], "caution": "Some of these results are doubtful; see the notes after them.", "values": {"sites": {"La": {"Vzz_1e21_V_per_m2": -6.39, "asymmetry": 0.25, "Vzz_axis": "along c", "isotope": "139La", "quadrupole_coupling_size_MHz": 31.8, "highest_NQR_line_MHz": 6.78}, "Y": {"Vzz_1e21_V_per_m2": -2.07, "asymmetry": 0.19}}}, "structure": {"origin_choice": 2, "cell": {"a": 3.723, "b": 5.948, "c": 6.464}, "sites": [["La", "2a", 0.25, 0.25, 0.0832], ["Y", "2b", 0.25, 0.75, 0.4195]], "relaxed_in": "r²SCAN", "starting_structure": "a calculated one from the Alexandria database"}, "ground_state": {"method": "r²SCAN", "program": "dft", "energy_above_hull_meV_per_atom": null, "magnetic_order": "antiferromagnetic"}, "notes_on_the_results": {"notes": ["At Y, a coarser mesh of k-points may change the gradient by up to a quarter, or by 0.04 × 10²¹ V/m² where it is small.", "The remaining notes are on the crystal's structure and ground state.", "DFT often gives a metal weak moments that the real one lacks, so this one's may not be real.", "We don't give the energy above the hull, which is in doubt."]}, "run_times": {"this_property": ["r²SCAN single point with electric field gradients (8 atoms, 1,430 k-points, spin-polarised): 90 s on 16 vCPUs (Intel Xeon).", "r²SCAN single point with electric field gradients on a coarser k-mesh as a check (8 atoms, 672 k-points, spin-polarised): 2.0 min on 4 vCPUs (Intel Xeon).", "Together these used 32 vCPU-minutes."]}}